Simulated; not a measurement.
{"formula": "CsErZnTe3", "space_group": "Cmcm", "property": "large polarons", "method": {"name": "r²SCAN+rVV10, by Fröhlich's model and Feynman's solution of it, from the band masses, the Born charges and the vibrations at Γ, with the response to a field in r²SCAN", "program": "our DFT code", "known_error": "In our tests on six simple semiconductors and halides, the electrons' coupling lay within 20% of the value that follows from measurements in five (listed by Devreese, arXiv:cond-mat/0004497) and was half of it in CuCl (whose measured phonon we took from memory), and holes, edges of d or f bands and compounds of Pb, Bi or Po weren't tested; none of those tests used our PAW files with 4f in the core."}, "notes": ["Spin–orbit coupling is left out. Where an edge is made of the levels of Te, other than s levels, it can change that carrier's mass severalfold, and the other values change with the mass.", "With 4f held in the core, the band edges are those of the other electrons, and the real crystal may have a 4f level between them.", "Masses are in electron masses, at the polar phonons' energy from each band edge, and α is the Fröhlich coupling. The model leaves out short-range forces, which can trap a carrier whatever its α.", "Here k is in the reciprocal vectors of the cell that is given.", "The remaining notes are on the crystal's structure and ground state.", "Er is calculated as trivalent, with its 4f electrons held in the core, so their moment and levels are left out. Its PAW file is pslibrary's, regenerated with an added f projector that was set by agreement with VASP.", "The gap in r²SCAN+rVV10 is typically 20 to 30% too narrow, by our tests.", "With spin–orbit coupling a gap in r²SCAN+rVV10 is usually too narrow, so it needn't be nearer the real one than the gap without.", "The ground state's values with spin–orbit coupling are our DFT code's without it, plus the changes that VASP finds in r²SCAN, since our DFT code can't add it with our PAW files that hold 4f electrons in the core."], "caution": "Some of these results are doubtful; see the notes after them.", "values": {"electron_frohlich_coupling": null, "electron_polaron_binding_meV": null, "electron_polaron_mass_m_e": null, "hole_frohlich_coupling": 1.58, "hole_polaron_binding_meV": 27, "hole_polaron_mass_m_e": 0.57, "mean_longitudinal_polar_phonon_meV": 17}, "structure": {"cell": {"a": 4.353, "b": 16.746, "c": 11.537}, "sites": [["Cs", "4c", 0, 0.2552, 0.25], ["Er", "4a", 0, 0, 0], ["Zn", "4c", 0, 0.5402, 0.25], ["Te", "4c", 0, 0.942, 0.25], ["Te", "8f", 0, 0.3779, 0.5555]], "relaxed_in": "r²SCAN+rVV10", "starting_structure": "a measured one from the Crystallography Open Database"}, "ground_state": {"method": "r²SCAN+rVV10", "program": "our DFT code", "energy_above_hull_meV_per_atom": 0, "magnetic_order_without_4f_moments": "none"}, "notes_on_the_results": {"notes": ["ε∞ is 6.10 and ε₀ is 11.3, and 1/ε∞ − 1/ε₀, as a mean over directions, is 0.0745. The longitudinal polar modes that screen most lie between 9 and 24 meV.", "Electrons, at Γ: the conductivity mass is 0.45, and α uses ⟨√m⟩² = 0.55. Summed over the polar modes, α is 1.61, and with a mean phonon of 16 meV the length √(ħ/2mω) is 20.5 Å. The polaron is bound by 27.1 meV, and its mass is 0.65. With the band's anisotropy, the coupling is taken to add to the polaron's mass as α = 1.98 would in a round band. By direction and band, the masses run from about 0.22 to 1.6 or more, so one mass stands for them only roughly. None of these numbers for the electrons counts as a value, since in r²SCAN+rVV10 another valley at the zone-boundary point k = (0, 1, 0), or a flat stretch of the band, lies within 0.05 eV of their edge, and the model leaves that out.", "Holes, at Γ: the conductivity mass is 0.37, and α uses ⟨√m⟩² = 0.53. Summed over the polar modes, α is 1.58, and with a mean phonon of 16 meV the length √(ħ/2mω) is 20.9 Å. The polaron is bound by 26.6 meV, and its mass is 0.57. With the band's anisotropy, the coupling is taken to add to the polaron's mass as α = 2.25 would in a round band. By direction and band, the masses run from about 0.15 to 1.8 or more, so one mass stands for them only roughly.", "The remaining notes are on the crystal's structure and ground state.", "The ground state's band edges weren't searched for again with spin–orbit coupling, so its gap with that may be too wide."]}, "run_times": {"this_property": ["Our DFT code, r²SCAN+rVV10 finite-difference Γ-point phonons with their ground state (12 atoms, 48 k-points): 6.8 min on 16 vCPUs (Intel Xeon).", "Our DFT code, r²SCAN DFPT permittivity and Born charges with their ground state (12 atoms, 48 k-points, 768-point k-mesh for the field's response in a reduced basis): 6.8 min on 16 vCPUs (AMD EPYC).", "Our DFT code, r²SCAN+rVV10 single point with band energies (12 atoms, 24 k-points, bands at 56 k-points): 15 s on 16 vCPUs (Intel Xeon).", "Our DFT code, r²SCAN+rVV10 single point with band energies, 2 runs (12 atoms, 24 k-points, bands at 4 k-points): 9 to 10 s each on 4 vCPUs (AMD EPYC).", "Together these used 3.7 vCPU-hours."]}}